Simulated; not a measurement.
{"guest": "Rh", "face": "ε-TaN(10-11)", "about": "Rh in place of Ta, from the face inwards. That bears on whether it gathers at the face of a growing film of TaN, or is buried in it. The face was cut from the crystal with a = 5.21, c = 2.91 Å, with N outermost.", "method": "Plane-wave PAW DFT in VASP 6.6.1, with its usual datasets at 450 eV. rev-vdW-DF2 made the structures, from the proposals of the learned potential PET-MAD. RPBE, BEEF-vdW and r²SCAN+rVV10 are single points on those, with all lengths scaled to each one's own lattice. The face is an ideal one, in a small cell with no other defect, and energies are electronic unless they say otherwise. The slab is Ta45N45, 11.6 Å thick with its lowest 33 atoms held, in a cell of 0.84 nm² by 25.2 Å. Its k-mesh is 2×2 shifted for structures and 4×4 shifted for energies, which are extrapolated from a Gaussian smearing of 0.2 eV, and have a dipole correction. The slab's runs have no spin, and each state was tested for a magnet from one start in rev-vdW-DF2. Against rev-vdW-DF2's, lengths are +0.8% in RPBE, +0.4% in BEEF-vdW, -0.2% in r²SCAN+rVV10. The guest is counted from solid Rh, and the atom that it replaces from solid Ta, which needn't be in equilibrium with this compound.", "search": "One Ta atom was replaced in each of 4 of its planes, which belong to 2 unlike sublattices. Energies are compared within each. At each site, PET-MAD relaxed 32 starts up to 1.5 Å off the site, and DFT the lowest one or two that stayed within 2.4 Å of it and left the other atoms on theirs. Any structure in which whole planes of the film had slid was set aside, even if lower, since these values are for the unfaulted film. The guest may be lower between the atoms, on top of the face, or where a neighbour has filled the site, none of which is sought here, and nor is any barrier.", "known_errors": ["Our check against measurements, mostly quoted ones, had only lone atoms in pure metals, with no halogen and only two on a lattice site. It added the interstitials' zero-point energies. For the deepest H's energy against the enthalpy of solution in the bulk, in 14 cases (H), rev-vdW-DF2 was off by a mean 0.11 eV (24% of their mean size), and by 21% in the changes between them, which met our mark. The first figure is 42% in RPBE, 52% in BEEF-vdW and 23% in r²SCAN+rVV10. For the face's state against the deepest, beside the enthalpy of segregation, in 15 cases (C, S, Si and H), rev-vdW-DF2 was off by a mean 0.29 eV (23% of their mean size), and by 56% in the changes between them, which missed our mark. The first figure is 25% in RPBE, 25% in BEEF-vdW and 30% in r²SCAN+rVV10. Those on a lattice site were off by 0.70 eV (50%) and 0.75 eV (79%), against measurements that we had marked beforehand as weak.", "In random samples, the differences between a case's states and tops moved by a mean 0.01 eV (1% of their mean size) and at most 0.10 eV, in 174 cases, with two more k-points each way in rev-vdW-DF2. Lone atoms' formation energies then moved by a mean 0.01 eV (1% of their mean size) and at most 0.14 eV, in 171 cases. The Bader charges' grid wasn't tested.", "Our DFT code, a second code with its own datasets, differed on the energies between states and tops by a mean 0.02 eV (1% of their mean size) and at most 0.14 eV, in 122 cases, and in r²SCAN+rVV10 by a mean 0.02 eV (1% of their mean size) and at most 0.15 eV, in 122 cases. It didn't repeat the formation energies.", "On lattice sites, a larger slab moved those differences in rev-vdW-DF2 by a mean 0.11 eV (13% of their mean size) and at most 0.53 eV, in 18 cases, and the formation energies by a mean 0.09 eV (5% of their mean size) and at most 0.59 eV, in 20 cases.", "Between the atoms, a larger slab moved those differences in rev-vdW-DF2 by a mean 0.08 eV (4% of their mean size) and at most 0.37 eV, in 9 cases, and the formation energies by a mean 0.05 eV (4% of their mean size) and at most 0.20 eV, in 9 cases.", "With three times the starts, on the same potential, 1 of 119 states and 1 of 15 tops were new or over 0.05 eV lower."], "sites": [{"site_under_the_outermost_atoms_Å": 0.6, "sublattice": "A", "the_guest_lies": "in the site", "formation_energy_eV": {"rev-vdW-DF2": 1.67, "RPBE": 1.38, "BEEF-vdW": 1.38, "r²SCAN+rVV10": 1.71, "range": "0.33 eV, 21% of their mean size", "signs": "agree"}, "energy_over_that_at_3.7_Å_eV": {"rev-vdW-DF2": -2.76, "RPBE": -2.74, "BEEF-vdW": -2.8, "r²SCAN+rVV10": -2.82, "range": "0.08 eV, 3% of their mean size", "signs": "agree"}, "in_rev-vdW-DF2": {"move_off_the_site_Å": 0.56, "height_over_the_clean_face's_outermost_atoms_Å": -0.73, "nearest_neighbours_Å": {"N": [2.07, 2.09, 2.25], "Ta": [2.55, 2.83, 2.87, 2.91, 3.01]}, "bader_charge_e": -0.03, "largest_move_of_a_film_atom_Å": 0.18, "it_and_its_neighbours_Å": "Rh 0.00 0.00 -0.73; N -0.30 1.90 0.01; N 0.49 -1.72 -1.81; N -1.31 0.63 -2.45; Ta 2.42 -0.63 -1.22; Ta 1.34 2.49 -0.85; Ta 0.42 1.19 -3.31; Ta -1.41 -1.47 -2.81; Ta -1.84 2.33 -1.22"}}, {"site_under_the_outermost_atoms_Å": 0.9, "sublattice": "B", "the_guest_lies": "in the site", "formation_energy_eV": {"rev-vdW-DF2": 2.0, "RPBE": 1.69, "BEEF-vdW": 1.69, "r²SCAN+rVV10": 2.08, "range": "0.39 eV, 21% of their mean size", "signs": "agree"}, "energy_over_that_at_3.3_Å_eV": {"rev-vdW-DF2": -1.12, "RPBE": -1.23, "BEEF-vdW": -1.31, "r²SCAN+rVV10": -1.19, "range": "0.19 eV, 16% of their mean size", "signs": "agree"}, "in_rev-vdW-DF2": {"move_off_the_site_Å": 0.4, "height_over_the_clean_face's_outermost_atoms_Å": -1.26, "nearest_neighbours_Å": {"N": [2.07, 2.09], "Ta": [2.52, 3.02, 3.05, 3.09]}, "bader_charge_e": -0.27, "largest_move_of_a_film_atom_Å": 1.32, "it_and_its_neighbours_Å": "Rh 0.00 0.00 -1.26; N 1.76 -0.98 -0.81; N -0.01 2.01 -1.83; Ta -0.92 -1.13 -3.32; Ta 0.98 -2.85 -1.20; Ta 2.41 -0.90 -2.90; Ta 0.97 1.64 -3.70"}}, {"site_under_the_outermost_atoms_Å": 3.3, "sublattice": "B", "the_guest_lies": "in the site", "formation_energy_eV": {"rev-vdW-DF2": 3.11, "RPBE": 2.93, "BEEF-vdW": 3.0, "r²SCAN+rVV10": 3.27, "range": "0.34 eV, 11% of their mean size", "signs": "agree"}, "in_rev-vdW-DF2": {"move_off_the_site_Å": 0.43, "height_over_the_clean_face's_outermost_atoms_Å": -2.98, "nearest_neighbours_Å": {"N": [2.07, 2.11, 2.14], "Ta": [2.51, 3.04, 3.11]}, "bader_charge_e": -0.02, "largest_move_of_a_film_atom_Å": 0.09, "it_and_its_neighbours_Å": "Rh 0.00 0.00 -2.98; N 1.52 -1.37 -3.28; N -0.20 1.65 -4.28; N -1.88 -0.80 -2.34; Ta 0.66 1.06 -0.80; Ta -1.17 -1.52 -0.62; Ta 3.11 0.02 -2.90"}}, {"site_under_the_outermost_atoms_Å": 3.7, "sublattice": "A", "the_guest_lies": "in the site", "formation_energy_eV": {"rev-vdW-DF2": 4.43, "RPBE": 4.12, "BEEF-vdW": 4.18, "r²SCAN+rVV10": 4.53, "range": "0.41 eV, 10% of their mean size", "signs": "agree"}, "in_rev-vdW-DF2": {"move_off_the_site_Å": 0.67, "height_over_the_clean_face's_outermost_atoms_Å": -3.76, "nearest_neighbours_Å": {"N": [2.08, 2.08, 2.1, 2.1], "Ta": [2.63, 2.82, 2.83, 2.97, 2.98, 2.99]}, "bader_charge_e": 0.38, "largest_move_of_a_film_atom_Å": 0.11, "it_and_its_neighbours_Å": "Rh 0.00 0.00 -3.76; N -1.45 -1.40 -4.25; N 1.21 1.63 -3.29; N 0.28 0.28 -5.82; N -0.55 -0.12 -1.74; Ta -2.46 -0.06 -2.83; Ta -0.49 2.74 -3.29; Ta -1.40 1.40 -5.78; Ta 1.91 1.64 -5.34; Ta -0.40 -1.76 -6.13; Ta 1.37 0.91 -1.27"}}], "doubts": ["Some of these results are doubtful; see the notes after them."], "notes_on_the_results": {"doubts": ["The state at 0.9 Å has one of the film's atoms 1.3 Å off its site, so its energy includes that rearrangement.", "The state at 3.7 Å isn't the lowest that was found. A structure with one of the film's atoms moved by over 1.5 Å lies 0.99 eV lower, in rev-vdW-DF2 on the structures' mesh, and such structures weren't sought for themselves."]}, "run_times": ["rev-vdW-DF2 single points on a crystal at several volumes in VASP, 3 runs (1 to 6 atoms): 361 to 472 s each on 16 vCPUs (AMD EPYC).", "RPBE single points on a crystal at several volumes in VASP, 3 runs (1 to 6 atoms): 25 to 100 s each on 16 vCPUs (AMD EPYC, Intel Xeon).", "BEEF-vdW single points on a crystal at several volumes in VASP, 3 runs (1 to 6 atoms): 242 to 478 s each on 16 vCPUs (AMD EPYC, Intel Xeon).", "r²SCAN+rVV10 single points on a crystal at several volumes in VASP, 3 runs (1 to 6 atoms): 82 to 345 s each on 16 vCPUs (AMD EPYC, Intel Xeon).", "a search with the learned potential PET-MAD, 5 runs (90 atoms): 69 to 94 s each on 16 vCPUs (AMD EPYC).", "rev-vdW-DF2 relaxation of a slab in VASP, with the learned potential PET-MAD choosing the steps, 10 runs (90 atoms): 624 to 1,193 s each on 16 vCPUs (AMD EPYC, Intel Xeon).", "rev-vdW-DF2 single point on a slab in VASP, with Bader's charges by critic2, 6 runs (90 atoms): 777 to 2,233 s each on 16 vCPUs (AMD EPYC, Intel Xeon).", "RPBE, BEEF-vdW and r²SCAN+rVV10 single points on a slab in VASP, 5 runs (90 atoms): 4,296 to 4,930 s each on 16 vCPUs (AMD EPYC, Intel Xeon).", "rev-vdW-DF2 test for spin in VASP, 5 runs (90 atoms): 1,168 to 2,141 s each on 16 vCPUs (AMD EPYC, Intel Xeon)."]}